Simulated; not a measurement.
{"property": "capture of carriers at a defect's level", "host": "monoclinic HfO₂", "formula": "HfO2", "space_group": "P2_1/c", "defect": "a vacancy of Hf", "symbol": "v_Hf", "level": "(-3/-4)", "series": ["Capture at the levels of v_Hf in monoclinic HfO₂", "Capture at the (-3/-4) level of v_Hf in monoclinic HfO₂, alone and with a neighbouring defect", "Capture at the (-3/-4) level of defects on a site of Hf in monoclinic HfO₂", "Capture at the (-3/-4) level of a vacancy on a cation's site, in several hosts"], "method": "Every value is calculated by DFT, and not measured, in our plane-wave PAW DFT code. Each is under its method's name: the screened hybrid HSE06; DD-r²SCAN, which is r²SCAN with a share of 1/ε∞ = 0.22 of unscreened exact exchange; the middle-range hybrid HISS; or plain r²SCAN, whose gap is too narrow. The cell has 144 sites, on r²SCAN's lattice, with one mean-value k-point and smooth cutoffs centred on 510 eV (HSE06 and HISS) and 540 eV (DD-r²SCAN and r²SCAN). Each charge's start came from a search of many sites, shapes and spins in r²SCAN and HSE06, on an earlier build. HSE06 relaxed those starts. To find two states that a downhill path joins, one charge's structure is then given the other charge and relaxed. Each method relaxed both states at those spins, and followed each along the line through the minima, with closed shells kept unpolarised. Lower electronic states were searched for at both minima's structures, and not at the other points. The points take a looser SCF tolerance than the default, which moved a test's energy by under 0.2 meV. Where the carrier leaves its orbital on the defect, the difference of the two curves is extended as a straight line. Levels have Kumagai and Oba's correction (Phys. Rev. B 89, 195205), and count from that method's own band edges. The ions beyond the cell are added, as a second vibration that a point charge displaces, to the relaxation energies, Huang–Rhys factors, light, barriers and cross-sections. Cross-sections follow Alkauskas, Yan and Van de Walle (Phys. Rev. B 90, 075202), on each method's anharmonic curves. All take HSE06's electron–phonon coupling with the bands within 26 meV of the edge, uncorrected for the cell's charge, and a point charge's Sommerfeld factor at HSE06's harmonic mean mass. That analysis is by our own code. There is no spin–orbit coupling, dispersion term, vibrational entropy or narrowing of the gap by vibrations.", "lab_check": {"result": "This kind missed most of the marks that were set before it was compared with measurements. Only its levels passed. The figures are HSE06's, mostly for Si, Ge and GaN, and no gate oxide or silicon nitride was checked.", "levels": "Passed in HSE06 and DD-r²SCAN, and missed in the other two. 55 of 57 were found, and missed by 0.13 eV on average (10% of the gap), and by up to 0.67. DD-r²SCAN's missed by 0.13, HISS's by 0.18 and r²SCAN's by 0.28. Differences within a host missed by 0.14 eV, which is 90% of their mean size, though those over 0.2 eV had the right sign in 93% of pairs. The only three in oxides (Ga₂O₃ and ZnO) were all about 0.4 eV too shallow (34 to 71% of their depth). HSE06's gaps of GaN and AlN are 8% too narrow, and the other hybrids' 5 to 16% too wide. Oxides' gaps may be further off.", "relaxation_energies": "Missed. 20 were too large by 0.17 eV on average (53% of the measured mean), as an offset and not a factor, and the other hybrids' were larger still. In GaN about 0.07 eV of that comes from how the measured ones are defined. Changes within a host were good to 28%, and those over 0.1 eV had the right sign in 96% of pairs. Ten phonon energies were 37% too low, largely as they leave out the ions beyond the cell.", "light": "Missed. All 16 energies were too low, by 0.45 eV on average (17%; DD-r²SCAN's missed by 12% and HISS's by 11%) and by up to 1.3 in ZnO, though changes over 0.2 eV within a host all had the right sign. Ten widths in GaN were within 11% on average, but their order was unreliable.", "cross_sections": "Missed badly. 30 of 44 got a value. The 16 that release under three times their relaxation energy were off by a median factor of 10, and by up to 10⁵. The other 14 were off by a median factor of about 6,000, and by up to 10¹⁰ or more, nearly all too low, as were all 7 at attractive centres.", "barriers": "Missed. The cross-sections' own had a value for only 11, which missed by 0.02 eV on average, or as much as their size. Of the 16 classical barriers on the curves, 8 were under 0.1 eV, and the rest were 0.12 to 2.3 eV. So a high barrier or a small cross-section here doesn't show that the real capture is slow."}, "known_error": "A random sample, of 69 levels of 25 defects, was repeated in HSE06 in a cell about twice as large, at one k-point. In gaps over 2 eV the levels moved by 0.3% of the gap on average, the relaxation energies by 1.5% of their mean and the barriers by 5% of theirs. In narrower gaps those were 1.3%, 7% and 27%, the last mostly in a few cases. Cross-sections typically moved under twofold, but at worst by over 10⁵ (in Ge). By the later, fuller set of those repeats, about one in nine distances between the minima, and one in seven Huang–Rhys factors, moved by 10% or more. Searching 26 crossings in all coordinates changed their barriers by about 20% of their mean, and lowered 5 by over 0.1 eV. In a small cell, VASP's HSE06 repeated 172 sums of the two relaxation energies to 0.3% of their mean in the wider gaps, and to 0.5% in the narrower. In one more it ended in another electronic state, and was 55% higher. A barrier that rests on an extended curve is rough. Searching 61 defects again, with three times the random moves, found a lower state at 7 of their 183 stable charges (4%).", "definitions": "Q is the mass-weighted distance along the straight line from the higher charge's minimum (x = 0) to the lower's (x = 1). A charge's relaxation energy is its energy at the other's structure above its own minimum. Its phonon energy is from the cell's curvature along Q about that minimum, and its Huang–Rhys factor counts the phonons in its relaxation. A barrier on the curves is the least classical energy at which the two states meet, with the carrier at its band's edge. Tunnelling or a crossing off the line can make a real activation energy far lower, and a repulsive centre's field adds to it. Marcus's is (released − λ)²/4λ, for the mean relaxation energy λ, where the two are within twofold. A capture is inverted if it releases more than the final charge's relaxation energy. Light's energies are vertical ones, between the level and that band's edge. They're given where they lie in the gap and both charges keep the carrier on the defect, and don't show that it glows. A width is at half height, for a Gaussian. It takes one vibration along the line for all those in the cell, and so is narrower than they would give wherever soft and stiff ones both take part. A cross-section is for direct capture by many phonons alone, into one final structure, and is the coefficient over √(3kT/m), with the density-of-states mass. It leaves out capture through excited or hydrogen-like states, other vibrations, Auger capture and light, so a real one can be far larger. The carrier is taken to be in its band, though many oxides trap holes by themselves. A host's atom between the sites, with an empty site beside it, has sometimes just swung aside by about 1 Å, with its bonds whole. A small v is a vacancy.", "notes_with_values_in_HSE06_unless_they_name_another_method": ["In this host HSE06 traps a hole with no defect, about 0.11 eV from its band's edge. So a defect binds one only by as much as its level is deeper than that.", "Some of these results are doubtful; see the notes after them."], "band_gap_eV": {"HSE06": 5.72, "DD-r²SCAN": 6.58, "HISS": 6.58, "r²SCAN": 4.59}, "level_above_valence_band_eV": {"HSE06": 1.91, "DD-r²SCAN": 2.42, "HISS": 2.52, "r²SCAN": 1.17}, "distance_between_the_minima_u½Å": {"HSE06": 3.61, "DD-r²SCAN": 3.58, "HISS": 3.58, "r²SCAN": 3.39}, "longest_move_of_an_atom_Å": {"HSE06": 0.26, "DD-r²SCAN": 0.25, "HISS": 0.24, "r²SCAN": 0.26}, "part_of_each_relaxation_energy_from_ions_beyond_the_cell_eV": 0.28, "states": [{"charge": -3, "net_spin_μB": 1, "structure_in_HSE06": "A 7-fold site of Hf is empty.", "relaxation_is_a_rough_one_from_an_extended_curve_in": "r²SCAN", "relaxation_energy_eV": {"HSE06": 1.26, "DD-r²SCAN": 1.43, "HISS": 1.58, "r²SCAN": 0.85}, "phonon_energy_meV": {"HSE06": 28, "DD-r²SCAN": 29, "HISS": 30, "r²SCAN": 26}, "Huang_Rhys_factor": {"HSE06": 38.0, "DD-r²SCAN": 42.0, "HISS": 47.0, "r²SCAN": 25.0}}, {"charge": -4, "net_spin_μB": 0, "structure_in_HSE06": "A 7-fold site of Hf is empty.", "relaxation_energy_eV": {"HSE06": 1.66, "DD-r²SCAN": 1.69, "HISS": 1.75, "r²SCAN": 1.46}, "phonon_energy_meV": {"HSE06": 30, "DD-r²SCAN": 31, "HISS": 31, "r²SCAN": 29}, "Huang_Rhys_factor": {"HSE06": 50.0, "DD-r²SCAN": 49.0, "HISS": 50.0, "r²SCAN": 44.0}}], "electron_capture": {"reaction": "v_Hf(-3) + e⁻ → v_Hf(-4)", "centre": "repulsive", "energy_released_eV": {"HSE06": 3.81, "DD-r²SCAN": 4.16, "HISS": 4.05, "r²SCAN": 3.42}, "Marcus's_barrier_eV": {"HSE06": 0.95, "DD-r²SCAN": 1.08, "HISS": 0.86, "r²SCAN": 1.1}, "emitted_light_eV": {"HSE06": 2.15, "DD-r²SCAN": 2.47, "HISS": 2.31, "r²SCAN": 1.95}, "its_width_at_0_K_eV": {"HSE06": 0.6, "DD-r²SCAN": 0.61, "HISS": 0.61, "r²SCAN": 0.59}, "absorbed_light_that_frees_the_carrier_eV": {"HSE06": 5.07, "DD-r²SCAN": 5.59, "HISS": 5.64}, "doubts_on_the_cross_section": "A point charge overstates the repulsion of so heavy or weakly screened a carrier.", "direct_multiphonon_cross_section_at_300_K_cm²": {"HSE06": "under 1e-24", "DD-r²SCAN": "under 1e-24", "HISS": "under 1e-24", "r²SCAN": "under 1e-24"}, "in_HSE06": {"coupling_eV_per_u½Å": 0.018, "coupling_taken_at": "v_Hf(-3)", "Sommerfeld_factor_at_300_K": 4.6e-06}}, "hole_capture": {"reaction": "v_Hf(-4) + h⁺ → v_Hf(-3)", "centre": "attractive", "energy_released_eV": {"HSE06": 1.91, "DD-r²SCAN": 2.42, "HISS": 2.52, "r²SCAN": 1.17}, "barrier_rests_on_an_extended_curve_in": "HSE06, DD-r²SCAN, HISS and r²SCAN", "barrier_on_the_curves_eV": {"HSE06": 0.06, "DD-r²SCAN": "0.1 to 0.4, by where the extension begins", "r²SCAN": 0.04}, "Marcus's_barrier_eV": {"HSE06": 0.04, "DD-r²SCAN": 0.12, "HISS": 0.11, "r²SCAN": 0.0}, "emitted_light_eV": {"HSE06": 0.65, "DD-r²SCAN": 0.99, "HISS": 0.94}, "its_width_at_0_K_eV": {"HISS": 0.54}, "absorbed_light_that_frees_the_carrier_eV": {"HSE06": 3.57, "DD-r²SCAN": 4.11, "HISS": 4.27, "r²SCAN": 2.63}, "doubts_on_the_cross_section": "An attractive centre often captures much faster through its hydrogen-like states.", "direct_multiphonon_cross_section_at_300_K_cm²": {"HSE06": 5.3e-15, "HISS": 2.5e-16, "r²SCAN": 1.2e-14}, "its_range_among_the_hybrids_in_decades": 1.3, "in_HSE06": {"coupling_eV_per_u½Å": 0.0031, "coupling_taken_at": "v_Hf(-3)", "Sommerfeld_factor_at_300_K": 60.0, "coefficient_at_300_K_cm³_per_s": 3.5e-08, "cross_section_cm²": {"150 K": 6.6e-15, "450 K": 4.9e-15}, "its_activation_energy_near_300_K_eV": 0.0}}, "agreement_between_methods": {"the_level_lies": {"in the gap's lower half": "HSE06, DD-r²SCAN, HISS and r²SCAN"}, "the_lower_barrier_on_the_curves_is": {"the hole's": "HSE06, HISS and r²SCAN"}, "the_electron's_capture_is": {"inverted": "HSE06, DD-r²SCAN, HISS and r²SCAN"}, "the_hole's_capture_is": {"inverted": "HSE06, DD-r²SCAN, HISS and r²SCAN"}, "range_of_λ_among_the_hybrids_as_percent_of_its_mean": 13}, "atoms_in_HSE06": {"orbital_that_takes_the_carrier": "By Löwdin's projections at x = 0.5 and one k-point, which can make like atoms differ, it has 66% on O2 (mostly p) and 16% on O8 (mostly p), and 4% on the half of the atoms that is furthest from the defect.", "bonds_and_near_distances_that_change_most_Å_from_-3_to_-4": ["O2–O8 2.21 → 2.52", "O5–O2 3.507 → 3.287", "O12–Hf2 2.149 → 2.318", "Hf1–O10 2.132 → 2.286", "O3–O2 3.371 → 3.223", "Hf2–O2 2.055 → 1.913", "Hf1–O2 2.098 → 1.965", "Hf1–O11 2.305 → 2.416", "O2–O1 2.918 → 3.029", "O8–Hf3 2.166 → 2.072"], "shortest_distances_between_a_vacancy's_neighbours_Å": ["O–O 2.72 → 2.72 (2.53 in the perfect crystal)", "O–O 2.74 → 2.75 (2.53 in the perfect crystal)", "O–O 2.81 → 2.82 (2.57 in the perfect crystal)", "O–O 2.85 → 2.83 (2.57 in the perfect crystal)", "O–O 2.86 → 2.88 (2.65 in the perfect crystal)", "O–O 2.96 → 2.96 (2.65 in the perfect crystal)"], "columns": "atom | place at x = 0, in Å from the defect's middle | move to x = 1, in Å | moments at x = 0 and 1, in μB | Bader charges likewise", "nearest_atoms": ["O1 | 1.17 1.63 -0.71 | 0.00 0.02 0.00 | 0.01 0.00 | -1.27 -1.27", "O2 | 2.07 -0.98 0.23 | -0.21 -0.14 0.05 | 0.75 0.00 | -0.83 -1.27", "O3 | -0.72 -1.58 -1.56 | -0.01 -0.01 -0.01 | 0.00 0.00 | -1.34 -1.34", "O4 | 0.70 0.62 2.15 | 0.00 0.02 0.02 | 0.01 0.00 | -1.28 -1.29", "O5 | -1.21 -1.69 1.26 | -0.02 -0.01 0.01 | 0.00 0.00 | -1.34 -1.34", "O6 | -1.77 1.25 1.14 | -0.01 0.00 0.00 | 0.00 0.00 | -1.36 -1.36", "O7 | -1.28 1.16 -1.77 | 0.00 0.00 0.00 | 0.00 0.00 | -1.36 -1.36", "Hf1 | 2.35 -0.35 2.21 | -0.05 -0.07 -0.15 | 0.01 0.00 | 2.74 2.73", "Hf2 | 2.95 -2.69 -0.51 | -0.06 0.12 0.08 | 0.01 0.00 | 2.75 2.71", "O8 | 4.00 -1.55 1.16 | 0.18 -0.02 0.04 | 0.18 0.00 | -1.32 -1.42", "O9 | 0.25 1.59 4.60 | -0.01 0.01 0.01 | 0.00 0.00 | -1.36 -1.36", "O10 | 3.13 1.06 3.62 | 0.01 -0.01 -0.01 | 0.00 0.00 | -1.42 -1.42", "O11 | 3.59 -1.46 3.81 | 0.00 -0.02 0.00 | 0.00 0.00 | -1.42 -1.42", "O12 | 4.00 -4.17 -1.65 | 0.02 -0.02 0.00 | 0.00 0.00 | -1.42 -1.42", "Hf3 | 4.66 -3.02 2.61 | 0.01 0.02 0.00 | 0.01 0.00 | 2.76 2.75"]}, "curves_in_HSE06": {"columns": "x | Q in u½Å | the cell's energy in eV above its own minimum, of v_Hf(-3) | of v_Hf(-4). Brackets mark a point that the curve leaves out, as one charge's electrons are changing their state there or before it, and a dash one that wasn't obtained.", "points": ["-1.37 | -4.96 | 2.603 | (7.420)", "-1.02 | -3.67 | 1.405 | 5.459", "-0.67 | -2.44 | 0.608 | 3.806", "-0.34 | -1.23 | 0.150 | 2.450", "0.00 | 0.00 | 0.000 | 1.371", "0.25 | 0.90 | 0.077 | 0.773", "0.50 | 1.81 | 0.298 | 0.344", "0.75 | 2.71 | 0.631 | 0.086", "1.00 | 3.61 | (0.976) | 0.000", "1.32 | 4.77 | (1.232) | 0.140", "1.66 | 6.00 | – | 0.598", "2.02 | 7.28 | – | 1.395", "2.39 | 8.64 | – | 2.592"]}, "host_crystal": {"primitive_cell_Å": ["5.1136 0.0000 -0.0068", "0.0000 5.1816 0.0000", "-0.8647 0.0000 5.2237"], "supercell_matrix": [[-1, 2, -1], [1, 2, 1], [2, -1, -1]], "nearest_image_Å": 12.4, "means_over_directions_in_r²SCAN": {"optical_permittivity": 4.55, "static_permittivity": 17.6, "mean_longitudinal_optical_phonon_meV": 83}, "masses_of_one_band_and_valley_in_HSE06": {"electron": {"density_of_states": 1.6, "harmonic_mean": 1.3}, "hole": {"density_of_states": 3.1, "harmonic_mean": 2.7}}}, "notes_on_the_results": {"notes_with_values_in_HSE06_unless_they_name_another_method": ["v_Hf(-3) is never the lowest charge (a negative U), by at least 0.19 eV: -1 and -4 are equal at 2.10 eV from the valence band's edge.", "In HSE06 and DD-r²SCAN the carrier changes its orbital on the defect between the minima. The curves keep to one orbital, so barriers beyond that change are less sure.", "In DD-r²SCAN the range of the hole's barrier includes an extension from a point at which two orbitals seem to mix, which tends to be too high."]}, "run_times": ["HSE06 relaxation and search for lower electronic states in our DFT code, 3 runs (143 atoms): 28 to 36 s each on one H200.", "HSE06 in our DFT code: both charges' relaxations, the points of both curves, and the searches for lower electronic states (143 atoms): 210 s on one H200.", "HSE06 relaxation of the perfect supercell, and band edges in the primitive cell, in our DFT code (144 atoms): 19 s on one H200.", "HSE06 electron–phonon couplings with the band edges in our DFT code (143 atoms): 184 s on one H200.", "DD-r²SCAN in our DFT code: both charges' relaxations, the points of both curves, and the searches for lower electronic states (143 atoms): 286 s on one H200.", "DD-r²SCAN relaxation of the perfect supercell, and band edges in the primitive cell, in our DFT code (144 atoms): 17 s on one H200.", "HISS in our DFT code: both charges' relaxations, the points of both curves, and the searches for lower electronic states (143 atoms): 312 s on one H200.", "HISS relaxation of the perfect supercell, and band edges in the primitive cell, in our DFT code (144 atoms): 49 s on one H200.", "r²SCAN in our DFT code: both charges' relaxations, the points of both curves, and the searches for lower electronic states (143 atoms): 624 s on 32 vCPUs (AMD EPYC).", "r²SCAN relaxation of the perfect supercell, and band edges in the primitive cell, in our DFT code (144 atoms): 20 s on 32 vCPUs (AMD EPYC)."]}